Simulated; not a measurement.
{"formula": "Sr3Nb2O7", "space_group": "I4/mmm", "property": "electric field gradients and quadrupole couplings", "method": {"name": "r²SCAN", "program": "dft", "known_error": "In our tests on 74 crystals, 83 quadrupole couplings of various elements lay typically 10% from the measured ones, and within 25% four times in five, though small ones can be far off."}, "caution": "Some of these results are doubtful; see the notes after them.", "values": {"sites": null}, "structure": {"cell": {"a": 4.022, "c": 20.754}, "sites": [["Sr", "2a", 0, 0, 0], ["Sr", "4e", 0, 0, 0.1862], ["Nb", "4e", 0, 0, 0.4024], ["O", "2b", 0, 0, 0.5], ["O", "4e", 0, 0, 0.3027], ["O", "8g", 0, 0.5, 0.0969]], "relaxed_in": "r²SCAN", "starting_structure": "a calculated one, made by putting other elements into a structure from the Materials Project or the Crystallography Open Database and relaxing it with the learned potential PET-OMat"}, "ground_state": {"method": "r²SCAN", "program": "dft", "energy_above_hull_meV_per_atom": 12, "magnetic_order": "none"}, "notes_on_the_results": {"notes": ["The gradients are for atoms at rest. Vzz is the tensor's principal value of largest size, in 10²¹ V/m², and η its asymmetry. C_Q is the size of eQVzz/h, for ⁹³Nb, which has spin 9/2 and Q = −320 mb (Stone, IAEA, INDC(NDS)-0833, 2021). A site's number counts its element's sites in the structure's order. None is given as a value, since a gradient at Nb didn't settle.", "The gradient at Nb didn't settle, since its Vzz of about +1.43 changes by 0.39 on a coarser mesh of k-points.", "Vzz at other sites: Sr1 +0.55, Sr2 −6.33, O1 −0.76, O2 −1.10, O3 −0.52.", "At another element's site that isn't called unsure, a coarser mesh of k-points may change the gradient by up to a quarter, or by 0.04 × 10²¹ V/m² where it is small."]}, "run_times": {"this_property": ["r²SCAN single point with electric field gradients (12 atoms, 1,152 k-points): 6 s on 16 vCPUs (AMD EPYC).", "r²SCAN single point with electric field gradients (12 atoms, 576 k-points): 13 s on 4 vCPUs (AMD EPYC).", "Together these used 2.5 vCPU-minutes."]}}